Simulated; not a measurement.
{"formula": "CaPd4In6", "space_group": "I-42m", "property": "optical response and colour of a metal", "method": {"name": "r²SCAN", "program": "dft", "known_error": "In our tests on 21 metals, its reflectance near 633 nm missed the measured one by 4 percentage points in the median, but by 19 to 28 in copper, TiN and AuAl₂, and in an earlier test by 38 in VN."}, "notes": ["The spectrum is that of independent particles, without local fields or spin–orbit coupling. The free electrons' damping isn't calculated, but taken as 0.1 eV. The transitions between bands are smeared by 0.1 eV, and their lifetimes, which would smooth peaks and dips, are left out.", "A reflectance is a flat surface's at normal incidence, and the colour is that of its mirror reflection in daylight. They and ε are means over polarisations. The film is free-standing and has that mean ε, and the sunlight is AM1.5G. The sphere is far smaller than the wavelength, and a value for a range is a mean over photon energy. The dip is the lowest clear local minimum from 390 to 750 nm, and its place is only rough.", "The lowest plasmon is taken as the first energy at which ε₁ rises through zero with an ε₂ under 2, or under 5 if that zero is sharp. The strongest peak of energy loss can lie far higher. Over 8 eV ε₁ often grazes zero, so the plasmon can be many eV wide, and another zero could have counted. Its energy hasn't been tested against measurement."], "structure": {"cell": {"a": 6.987, "c": 9.972}, "sites": [["Ca", "2a", 0, 0, 0], ["Pd", "8i", 0.1766, 0.1766, 0.4253], ["In", "4c", 0, 0.5, 0], ["In", "8i", 0.1732, 0.1732, 0.706]], "relaxed_in": "r²SCAN", "starting_structure": "a calculated one from the Alexandria database"}, "values": {"unscreened_plasma_energy_of_free_electrons_eV": 3.74, "least_unscreened_plasma_energy_over_polarisations_eV": 3.58, "polarisation_of_plasmon_and_onset": "none, as they are those of the mean ε", "lowest_plasmon_eV": 11.12, "interband_onset_eV": null, "reflectance_percent": {"450 nm": 59, "550 nm": 59, "633 nm": 54, "650 nm": 54}, "permittivity_at_633_nm": {"ε1": 0.98, "ε2": 20}, "dip_in_reflectance": {"wavelength_nm": 650, "reflectance_percent": 54}, "interband_ε2": {"0.5 eV": 61, "0.75 eV": 29, "1 eV": 19, "1.25 eV": 33, "1.5 eV": 24, "2 eV": 20, "3 eV": 12, "5 eV": 5.0}, "colour_CIELAB": {"L*": 81, "a*": -3, "b*": -1, "C*": 3}, "sunlight_absorbed_by_an_opaque_piece_percent": 41, "daylight_through_a_10_nm_film_percent": 20, "width_of_hyperbolic_range_eV": 0.0, "absorption_of_a_small_sphere_in_water_um2_per_um3": {"400 to 700 nm": 15, "700 to 1350 nm": 5.6}, "mean_interband_ε2_from_800_to_2500_nm": 31}, "ground_state": {"method": "r²SCAN", "program": "dft", "energy_above_hull_meV_per_atom": 45, "magnetic_order": "none"}, "notes_on_the_results": {"notes": ["The free electrons' plasma energy is 3.74 eV (3.8 across c and 3.6 along c). The mean ε₁ first rises through zero at 0.99 eV, but with an ε₂ of 20 that is too damped to count as a plasmon. The lowest zero that is sharp, or has little loss, is the plasmon at 11.12 eV.", "Up to 8 eV, the mean ε₂ of the transitions between bands has a local peak of 34 at 1.3 eV. It is already over 1 at 0.3 eV, the lowest energy that is looked at, so no onset is given. A clear window, in which it stays under 1 just above the plasmon, is looked for only where the plasmon lies under 5 eV.", "At 633 nm, by axis, ε is −1.9 + 21i across c and 6.8 + 19i along c. Depending on the polarisation, it reflects 56% across c and 49% along c, a contrast of 7 points.", "The absorption of a small sphere of it in water has no strong, clear peak between 0.5 and 5 eV, but rises to 98 μm² per μm³ by 5 eV. The sphere's plasmon needs ε₁ near −3.5 and a small ε₂.", "From 1.49 eV to 2.25 eV, ε₁ is negative for one polarisation and positive for another, and that is the widest of several such stretches. But to count as hyperbolic it has to be larger in size than ε₂ in both, and no such range is 0.05 eV wide. Within that stretch it comes nearest at 1.61 eV, where ε is −5.8 + 23i across c and 4.4 + 17i along c."]}, "run_times": {"this_property": ["r²SCAN single point with independent-particle optics (11 atoms, 245 k-points, 177 bands, k·p interpolation between the k-points): 2.1 min on 4 vCPUs (AMD EPYC)."]}}